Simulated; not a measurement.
{"formula": "C11H13NO3", "space_group": "P-1", "property": "electric field gradients and quadrupole couplings", "method": {"name": "r²SCAN+rVV10", "program": "dft", "known_error": "In our tests on 74 crystals, 83 quadrupole couplings of various elements lay typically 10% from the measured ones, and within 25% four times in five, though small ones can be far off."}, "notes": ["The gradients are for atoms at rest. Vzz is the tensor's principal value of largest size. A coupling is the size of eQVzz/h, for the isotope's tabulated quadrupole moment Q (Stone, IAEA, INDC(NDS)-0833, 2021). A site's number counts its element's sites in the structure's order.", "Our tests had no ²H, and no ¹⁴N in a molecule. Where water or a CH₃, NH₃ or NH₄ group turns, a measured coupling is an average, and can be far smaller.", "The remaining notes are on the crystal's structure and ground state.", "In a crystal of molecules, the gap in r²SCAN+rVV10 was typically 35 to 45% narrower than by G₀W₀ in our tests."], "caution": "Some of these results are doubtful; see the notes after them.", "values": {"sites": {"C1": {"Vzz_1e21_V_per_m2": 2.61, "asymmetry": 0.25}, "C2": {"Vzz_1e21_V_per_m2": 0.99, "asymmetry": 0.82}, "C3": {"Vzz_1e21_V_per_m2": -2.76, "asymmetry": 0.11}, "C4": {"Vzz_1e21_V_per_m2": 2.59, "asymmetry": 0.31}, "C5": {"Vzz_1e21_V_per_m2": 4.18, "asymmetry": 0.83}, "C6": {"Vzz_1e21_V_per_m2": 3.72, "asymmetry": 0.53}, "C7": {"Vzz_1e21_V_per_m2": 2.69, "asymmetry": 0.23}, "C8": {"Vzz_1e21_V_per_m2": 0.98, "asymmetry": 0.43}, "C9": {"Vzz_1e21_V_per_m2": 2.62, "asymmetry": 0.24}, "C10": {"Vzz_1e21_V_per_m2": 0.8, "asymmetry": 0.22}, "C11": {"Vzz_1e21_V_per_m2": 2.9, "asymmetry": 0.08}, "H1": {"Vzz_1e21_V_per_m2": 2.71, "asymmetry": 0.04, "isotope": "2H", "quadrupole_coupling_size_MHz": 0.187, "highest_NQR_line_MHz": 0.142}, "H2": {"Vzz_1e21_V_per_m2": 2.87, "asymmetry": 0.07, "isotope": "2H", "quadrupole_coupling_size_MHz": 0.198, "highest_NQR_line_MHz": 0.152}, "H3": {"Vzz_1e21_V_per_m2": 2.71, "asymmetry": 0.05, "isotope": "2H", "quadrupole_coupling_size_MHz": 0.187, "highest_NQR_line_MHz": 0.143}, "H4": {"Vzz_1e21_V_per_m2": 3.1, "asymmetry": 0.21, "isotope": "2H", "quadrupole_coupling_size_MHz": 0.214, "highest_NQR_line_MHz": 0.172}, "H5": {"Vzz_1e21_V_per_m2": 2.25, "asymmetry": 0.16, "isotope": "2H", "quadrupole_coupling_size_MHz": 0.156, "highest_NQR_line_MHz": 0.123}, "H6": {"Vzz_1e21_V_per_m2": 2.73, "asymmetry": 0.02, "isotope": "2H", "quadrupole_coupling_size_MHz": 0.189, "highest_NQR_line_MHz": 0.143}, "H7": {"Vzz_1e21_V_per_m2": 2.91, "asymmetry": 0.06, "isotope": "2H", "quadrupole_coupling_size_MHz": 0.201, "highest_NQR_line_MHz": 0.154}, "H8": {"Vzz_1e21_V_per_m2": 2.69, "asymmetry": 0.05, "isotope": "2H", "quadrupole_coupling_size_MHz": 0.186, "highest_NQR_line_MHz": 0.142}, "H9": {"Vzz_1e21_V_per_m2": 2.91, "asymmetry": 0.06, "isotope": "2H", "quadrupole_coupling_size_MHz": 0.201, "highest_NQR_line_MHz": 0.154}, "H10": {"Vzz_1e21_V_per_m2": 2.82, "asymmetry": 0.04, "isotope": "2H", "quadrupole_coupling_size_MHz": 0.195, "highest_NQR_line_MHz": 0.148}, "H11": {"Vzz_1e21_V_per_m2": 2.67, "asymmetry": 0.02, "isotope": "2H", "quadrupole_coupling_size_MHz": 0.185, "highest_NQR_line_MHz": 0.14}, "H12": {"Vzz_1e21_V_per_m2": 2.73, "asymmetry": 0.03, "isotope": "2H", "quadrupole_coupling_size_MHz": 0.189, "highest_NQR_line_MHz": 0.143}, "H13": {"Vzz_1e21_V_per_m2": 2.92, "asymmetry": 0.07, "isotope": "2H", "quadrupole_coupling_size_MHz": 0.202, "highest_NQR_line_MHz": 0.155}, "O1": {"Vzz_1e21_V_per_m2": -13.2, "asymmetry": 0.3, "isotope": "17O", "quadrupole_coupling_size_MHz": 8.15, "highest_NQR_line_MHz": 2.4}, "O2": {"Vzz_1e21_V_per_m2": 12.4, "asymmetry": 0.14, "isotope": "17O", "quadrupole_coupling_size_MHz": 7.7, "highest_NQR_line_MHz": 2.3}, "O3": {"Vzz_1e21_V_per_m2": -14.8, "asymmetry": 0.27, "isotope": "17O", "quadrupole_coupling_size_MHz": 9.19, "highest_NQR_line_MHz": 2.72}, "N": {"Vzz_1e21_V_per_m2": -7.57, "asymmetry": 0.33, "Vzz_axis": "at 89° to the line to its nearest atom, an H", "isotope": "14N", "quadrupole_coupling_size_MHz": 3.74, "highest_NQR_line_MHz": 3.11}}}, "structure": {"cell": {"a": 4.697, "b": 5.703, "c": 18.077, "alpha": 90, "beta": 84.42, "gamma": 91.27}, "sites": [["C", "2i", 0.015, 0.1944, 0.0747], ["C", "2i", 0.0025, 0.4359, 0.6554], ["C", "2i", 0.0328, 0.9726, 0.8029], ["C", "2i", 0.1006, 0.0284, 0.1242], ["C", "2i", 0.1142, 0.7409, 0.5552], ["C", "2i", 0.1368, 0.2646, 0.7047], ["C", "2i", 0.1993, 0.6478, 0.9043], ["C", "2i", 0.2191, 0.5362, 0.5956], ["C", "2i", 0.2465, 0.8133, 0.7815], ["C", "2i", 0.3211, 0.8518, 0.0998], ["C", "2i", 0.3302, 0.6519, 0.832], ["H", "2i", 0.0891, 0.4237, 0.3091], ["H", "2i", 0.1159, 0.1952, 0.0181], ["H", "2i", 0.1786, 0.6485, 0.3681], ["H", "2i", 0.2632, 0.8365, 0.2521], ["H", "2i", 0.2086, 0.9406, 0.4697], ["H", "2i", 0.2355, 0.6736, 0.1101], ["H", "2i", 0.2649, 0.5234, 0.9444], ["H", "2i", 0.2932, 0.4041, 0.5548], ["H", "2i", 0.3483, 0.8184, 0.7251], ["H", "2i", 0.3859, 0.8697, 0.0404], ["H", "2i", 0.4149, 0.5965, 0.6188], ["H", "2i", 0.5122, 0.8717, 0.1295], ["H", "2i", 0.497, 0.5304, 0.8144], ["O", "2i", 0.1045, 0.1531, 0.4237], ["O", "2i", 0.2818, 0.7988, 0.4952], ["O", "2i", 0.3983, 0.2486, 0.7036], ["N", "2i", 0.0506, 0.8624, 0.2487]], "relaxed_in": "r²SCAN+rVV10", "starting_structure": "a measured one from the Crystallography Open Database"}, "ground_state": {"method": "r²SCAN+rVV10", "program": "dft", "energy_above_hull_meV_per_atom": 130, "magnetic_order": "none"}, "notes_on_the_results": {"notes": ["By Löwdin's projections, N's p orbital along the axis of Vzz holds 1.61 electrons, and the two across it 1.24 each on average. These counts move charge from anions to cations, so they compare only between sites with like neighbours, and to about 0.03 electron. In our tests such counts followed large changes of a gradient, but not always those of about 10%.", "Where the asymmetry is near 1, Vzz's sign and axis say little.", "The remaining notes are on the crystal's structure and ground state.", "Its volume ends 10% smaller and its cell's b ends 8% shorter than in the measured structure from which it began. The calculation leaves out thermal and zero-point expansion."]}, "run_times": {"this_property": ["r²SCAN+rVV10 single point with electric field gradients (56 atoms, 80 k-points): 19 s on 16 vCPUs (Intel Xeon).", "r²SCAN+rVV10 single point (56 atoms, 80 k-points): 44 s on 16 vCPUs (Intel Xeon).", "Together these used 17 vCPU-minutes."]}}